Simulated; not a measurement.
{"formula": "CsCu2I3", "space_group": "Cmcm", "property": "orbital make-up of the electronic states", "method": {"name": "r²SCAN+rVV10, with Löwdin's projections of the states", "program": "our DFT code", "known_error": "In our tests on 61 crystals, our DFT code and VASP agreed within 0.05 eV on a centre and 1 point on a share nine times in ten, but another choice of orbitals often changes a share by 10 to 60% of itself, and typically moves a centre by 0.1 eV, or by 0.3 for an early metal's d and 0.7 for a metal's p."}, "notes": ["Our DFT code projects the states on free atoms' orbitals, made orthogonal by Löwdin's method, and our own script averages over energy, so counts and shares are approximate.", "A shell's centre is the mean energy of the middle 80% of its filled states, over all its element's atoms, and its marks are the means around their 10% and 90% points. Its count includes its share of the bonds, so a formally empty shell has one too.", "Energies are from the valence-band top, and states are counted down to −12 eV, or −17 for Cs 5p and I 5p. A shell may have gaps between its marks, so its centre is a mean and needn't be a level. Weight in a distant band can pull a mark far out, and the centre too.", "The shares of the highest filled and the lowest empty state are means over any states that are degenerate with them. Those within 0.3 eV can differ, since a flatter band nearby can outweigh that state.", "The empty d shell of Cs isn't projected on, so the other atoms' shares take in part of that weight.", "These states are calculated without spin–orbit coupling, which would split Cs 5p and I 5p.", "The remaining notes are on the crystal's structure and ground state.", "r²SCAN binds monovalent Cu in halides too weakly against divalent Cu and the metal, by 0.3 to 0.5 eV for each Cu atom in our tests against measurement. So it makes the real CuCl, CuBr and CuI unstable, and halides with less Cu too stable.", "r²SCAN+rVV10 puts Cu's and Ag's filled d levels too high, so such a compound's gap is typically 1 to 2 eV too narrow, and can close."], "caution": "Some of these results are doubtful; see the notes after them.", "structure": {"cell": {"a": 10.077, "b": 13.066, "c": 6.178}, "sites": [["Cs", "4c", 0, 0.1625, 0.25], ["Cu", "8e", 0.3709, 0, 0], ["I", "4c", 0, 0.63, 0.25], ["I", "8g", 0.2219, 0.8846, 0.25]], "relaxed_in": "r²SCAN+rVV10", "starting_structure": "a measured one from the Crystallography Open Database"}, "values": {"filled_shells": {"Cs 5p": {"electrons_per_atom": 6.0, "centre_eV": -8.84, "lower_mark_eV": -8.9, "upper_mark_eV": -8.8}, "Cu 3d": {"electrons_per_atom": 9.9, "centre_eV": -1.66, "lower_mark_eV": -3.3, "upper_mark_eV": -0.7}, "I 5p": {"electrons_per_atom": 5.5, "centre_eV": -3.14, "lower_mark_eV": -5.0, "upper_mark_eV": -0.8}}, "shares_within_0.3_eV_of_the_valence_band_top_percent": {"Cu 3d": 53, "I 5p": 45, "the rest": 2}, "shares_within_0.3_eV_of_the_conduction_band_bottom_percent": {"I 5p": 15, "Cu 3d": 2, "the rest": 83}, "shares_of_the_highest_filled_state_percent": {"Cu 3d": 50, "I 5p": 49, "the rest": 1}, "shares_of_the_lowest_empty_state_percent": {"I 5p": 11, "Cu 3d": 2, "the rest": 87}}, "ground_state": {"method": "r²SCAN+rVV10", "program": "our DFT code", "energy_above_hull_meV_per_atom": 6, "magnetic_order": "none"}, "notes_on_the_results": {"notes": ["The highest energy at which Cs 5p holds most of the states is −8.75 eV, and the next band begins 3.00 eV above that.", "The rest of the states lies in shells that aren't named, such as most elements' outer s, or in no orbital, as between the atoms. At the conduction-band bottom it is so large that the named shells are a poor description. Most metals' empty p shells aren't projected on, so their neighbours' counts and shares take in part of that weight."]}, "run_times": {"this_property": ["Our DFT code, r²SCAN+rVV10 single point with density of states (12 atoms, 4×4×4 k-mesh, 441-point k-mesh for the density of states): 31 s on 16 vCPUs (AMD EPYC)."]}}